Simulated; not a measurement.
{"formula": "Pb2Cu7(AsO4)6", "space_group": "P-1", "property": "refractive index and optical absorption", "method": {"name": "r²SCAN by independent particles, moved to HSE06's gap, without excitons, local fields, phonons or spin–orbit coupling", "program": "dft", "known_error": "We have no test on magnets, and in our tests on 54 other crystals with direct gaps over 1.2 eV, it missed the refractive index measured below the gap by 3% on average."}, "notes": ["The onsets share the error of HSE06's gap. In our tests on nine magnetic oxides of copper, HSE06's gap was always wider than the measured one, by 1.4 eV on average.", "Coordinates of k are in the reciprocal axes of the conventional cell.", "The remaining notes are on the crystal's structure and ground state.", "r²SCAN can choose the wrong magnetic order, or give one to a crystal that really has none."], "caution": "Some of these results are doubtful; see the notes after them.", "values": {"refractive_index_at_long_wavelengths": 1.95, "electronic_permittivity": 3.79, "refractive_index_at_589_nm": 2.0, "refractive_index_at_589_nm_by_polarisation": {"at 15° from b": 1.95, "at 23° from a": 2.01, "at 28° from c": 2.05}, "birefringence_at_long_wavelengths": 0.09, "birefringence_at_589_nm": 0.108, "abbe_number": 21, "onset_of_direct_absorption_at_1_per_μm_eV": 3.44, "onset_above_band_gap_eV": 0.09, "onset_of_direct_absorption_at_10_per_μm_eV": 3.69, "direct_absorption_at_589_nm_per_μm": 0, "efficiency_of_an_ideal_solar_cell_0.5_μm_thick_by_direct_absorption_percent": 1.4}, "structure": {"cell": {"a": 5.173, "b": 8.353, "c": 11.285, "alpha": 90.33, "beta": 90.59, "gamma": 93.33}, "sites": [["Pb", "2i", 0.4997, 0.5394, 0.3306], ["Cu", "1a", 0, 0, 0], ["Cu", "1e", 0.5, 0.5, 0], ["Cu", "1f", 0.5, 0, 0.5], ["Cu", "2i", 0.0188, 0.7191, 0.8342], ["Cu", "2i", 0.0357, 0.0806, 0.6792], ["As", "2i", 0.027, 0.6607, 0.1147], ["As", "2i", 0.0347, 0.7298, 0.5521], ["As", "2i", 0.4821, 0.0811, 0.2201], ["O", "2i", 0.109, 0.3402, 0.3216], ["O", "2i", 0.1199, 0.7816, 0.9983], ["O", "2i", 0.127, 0.7481, 0.2422], ["O", "2i", 0.1835, 0.9173, 0.5803], ["O", "2i", 0.1874, 0.2481, 0.5553], ["O", "2i", 0.1977, 0.492, 0.1025], ["O", "2i", 0.2303, 0.0968, 0.1236], ["O", "2i", 0.2693, 0.609, 0.5138], ["O", "2i", 0.2925, 0.0469, 0.8156], ["O", "2i", 0.291, 0.3947, 0.8788], ["O", "2i", 0.328, 0.0229, 0.3495], ["O", "2i", 0.3766, 0.7294, 0.7749]], "relaxed_in": "r²SCAN", "starting_structure": "a calculated one from the Materials Project"}, "ground_state": {"method": "r²SCAN", "program": "dft", "energy_above_hull_meV_per_atom": 0, "magnetic_order": "ferrimagnetic"}, "notes_on_the_results": {"notes": ["Every transition is moved up by 2.16 eV, which makes the least direct gap 3.44 eV, as in HSE06. The band gap in HSE06 is 3.35 eV, and without phonons nothing is absorbed between the two.", "The transition across r²SCAN's least direct gap, at the zone-boundary point k = (0, 0.5, 0), is forbidden or nearly so: its Kane energy 2|p|²/m is under 0.01 eV. The first transition at that point whose mean Kane energy is 1 eV or more lies 2.52 eV higher.", "Some polarisation reaches 1 per μm at 3.44 eV, and at 3.54 eV all of them do, a spread of 0.10 eV. The first polarisation lies at 39° from b and the last at 43° from a, 85° apart.", "Up to 10 eV, the mean ε₂, smoothed by 0.1 eV, has peaks of 1.5 at 4.3 eV and 2.9 at 8.4 eV.", "The shift exceeds the gap that it corrects, so the strength of the absorption near the edge is uncertain. Where that absorption is strong, the index is uncertain too, even at long wavelengths. In a magnet one shift for all transitions is crude, and those within an ion's own shell, which colour many such crystals, are missing. Local fields, which are strong in a molecule or a molecular ion, would lower the index most along its bonds, and can halve the birefringence. If p, d or f levels of Pb form a band edge, spin–orbit coupling mixes them, which can brighten a weak or forbidden transition, though not one that parity forbids, and can shrink the spread between polarisations.", "The remaining notes are on the crystal's structure and ground state.", "Without a U, the gap in r²SCAN of a compound with moments on an open d shell can be several times too narrow."]}, "run_times": {"this_property": ["HSE06 single point with band energies (39 atoms, 16 k-points, bands at 6 k-points, spin-polarised): 2.0 min on 32 vCPUs (AMD EPYC).", "r²SCAN single point with independent-particle optics (39 atoms, 96 k-points, 306 bands, k·p interpolation between the k-points, spin-polarised): 5.2 min on 16 vCPUs (AMD EPYC).", "r²SCAN single point with independent-particle optics (39 atoms, 96 k-points, 1 k-point for the optics, 49 empty bands, spin-polarised): 3.6 min on 16 vCPUs (AMD EPYC).", "Together these used 3.4 vCPU-hours."]}}